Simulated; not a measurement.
{"title": "First ligand exchange, on TiN(111), with a full layer of NH in the places of the next N: TiCl₄ binds at N–H and loses Cl as HCl", "sort": "first ligand exchange", "process": "Steps of this sort occur in a precursor's half-cycle of atomic layer deposition. These molecules and this surface are one of many combinations that were calculated for comparison, and need not be a working process.", "equation": "N–H* + TiCl₄ → N–TiCl₃* + HCl", "notation": "A star marks what is bound to the surface.", "surface": "TiN(111), with a full layer of NH in the places of the next N", "molecules": ["TiCl₄, titanium tetrachloride", "HCl, hydrogen chloride"], "series": [{"series": "on several surfaces: TiCl₄ binds at X–H and loses Cl as HCl", "what_changes": "the surface", "here": "TiN(111), with a full layer of NH in the places of the next N"}, {"series": "on TiN(111), with a full layer of NH in the places of the next N: MCl₄ binds at N–H and loses Cl as HCl", "what_changes": "the central atom M", "here": "Ti"}, {"series": "on TiN(111), with a full layer of NH in the places of the next N: TiL₄ binds at N–H and loses L as HL", "what_changes": "the ligand L", "here": "Cl"}, {"series": "on TiN(111), with a full layer of NH in the places of the next N: TiCl₄ loses one Cl after another, the first as it arrives from the gas", "what_changes": "the number of ligands already lost", "here": 0}], "method": {"slab": "The slab was cut from the bulk crystal, with 7 atomic layers, of which 4 are Ti. The lowest 3 are held at the bulk's places. A held layer of O covers its back. The cell has r²SCAN+rVV10's own lattice constants. The full, ordered layer is an idealised ending. For this record DFT relaxed all but the 48 held atoms of the slab's 120 (Ti₄₈N₄₈H₁₂O₁₂), in a periodic cell of 10.35 by 10.35 Å at 120° (0.93 nm²) that is 27.5 Å high.", "dft": "Plane-wave PAW DFT in our DFT code, with a cutoff of 540 eV (around which the plane waves fade out), a 3×3 mesh of k-points shifted from Γ by 0.5 and 0.5 of a step, Gaussian smearing of 0.2 eV and a dipole correction. Each gas is one molecule in a box, at the same cutoff. Structures were converged on r²SCAN+rVV10's own forces, to 0.03 eV/Å unless a doubt says otherwise, by our optimiser, in which a learned potential only chooses the next point. Each energy is then a single point with a search for lower electronic states, magnetic ones included. The values in rev-vdW-DF2 and RPBE are such single points on r²SCAN+rVV10's structures, and not those methods' own minima or saddles. RPBE has no dispersion term, so can put a state that dispersion binds, as it does a large adsorbed molecule, far too high.", "search": "Paths were searched with the potential PET-MAD (PET-MAD-S 1.6, learned from r²SCAN without spin), with D3(BJ) added. From 8 choices of reacting atoms it relaxed 221 poses with the bonds half made, tried to climb from 18 of them to saddles, and drove the bonds from 20 other starts, and found 12 paths, repeats included. The choices were of these sorts: at an NH bonded to three Ti, with that group's own hydrogen; at an NH bonded to three Ti, with the proton of a neighbour, an NH bonded to three Ti; at an NH bonded to three Ti, with that group's own hydrogen, from a start that also touches an NH bonded to three Ti. A second learned potential made 132 further searches for saddles and relaxed 200 poses of the adsorbed gas. 6 of the lowest paths were then tried in DFT. The record gives one that runs downhill from the gas if there is one, and otherwise the lowest, preferring those without side reactions. Each saddle has a negative curvature in DFT, and was followed down on both sides. A lower path, or another reaction altogether, may exist. Any barrier between the gas and the path's start wasn't searched for in DFT.", "zero_point_terms": "They are harmonic, from the vibrations of 10 atoms at and around the reacting bonds, with all the others held. Each is for r²SCAN+rVV10's own states, and needn't suit a method whose value is between others.", "warnings": "The optimiser's points go through the program's interface for dynamics, which can warn of a trajectory's energy whenever the search jumps to an unrelated structure. A real change of electronic state at a given structure shows against its single point, and is then listed as a doubt."}, "known_errors": ["This sort of step missed our check against measurements. Against 4 measured apparent activation energies, of silanes with silica's OH and of water with Al–CH₃, with zero-point terms added, r²SCAN+rVV10 was off by 0.27 eV on average (31% of their mean size), and too low in 2. On the same structures the error was 0.26 eV (30%) in HSE06-D3(BJ), 0.28 eV (33%) in rev-vdW-DF2, 0.48 eV (56%) in RPBE. Of 5 differences over 0.3 eV between those cases, r²SCAN+rVV10 had the right sign in 3, and was off by 0.45 eV (55%) on average. One reference was measured in supercritical CO₂, and one is our slope through two measured rates. No barrier of a metal precursor, or on a nitride, was checked. As a rough test of energies, one molecule's ligand exchanges in r²SCAN+rVV10 released this share of a whole cycle's measured heat, which includes the film's condensation: 72% for Al₂O₃.", "In 97 random steps of this kind, searched with one potential, a second search with twice the tries found a path more than 0.1 eV lower, or one with no barrier, in 16, where barriers averaged 0.9 eV. Three slower ones hadn't ended, and neither search can find a mechanism that wasn't among its routes.", "On our structures, mostly of non-metals, VASP's single points repeated 133 of r²SCAN+rVV10's barriers to 0.008 eV on average (1% of their mean size), and 159 reaction energies to 0.012 eV (1%). A finer k-mesh moved such values by under 0.01 eV on average (under 1%), and by 0.17 eV at most.", "Energies are electronic ones, extrapolated to no smearing, with no zero-point, thermal or entropy terms and no spin–orbit coupling. They hold for this slab and coverage, and the slab's size wasn't varied for this case."], "doubts": ["Some of these results are doubtful; see the notes after them."], "reacting_bonds": {"site_and_mechanism": "at an NH bonded to three Ti, with that group's own hydrogen", "bonds_to_form": ["H98–Cl123", "Ti121–N97"], "bonds_to_break": ["N97–H98"], "bonds_free_to_break_or_stay": ["Ti121–Cl123"]}, "outcome": "Two saddles were found on the path.", "values": [{"quantity": "barrier", "definition": "The energy of saddle 2 less that of the adsorbed complex. It's the path's largest rise from a minimum to a later saddle. The path itself starts 0.67 eV above the latter, and no barrier between those two was calculated. In rev-vdW-DF2, another of the path's saddles or minima gives a larger value, which is the one given.", "eV": {"r²SCAN+rVV10": 0.86, "rev-vdW-DF2": 1.03, "RPBE": 1.78}, "agreement": "The slab's 2 methods with dispersion span 0.17 eV, or 20% of r²SCAN+rVV10's value.", "zero_point_term_to_add_eV": {"r²SCAN+rVV10": -0.14}}, {"quantity": "saddle's energy from the gas", "definition": "The energy of saddle 2 less that of the reactants apart. It's negative where the saddle lies below the gas's level. In rev-vdW-DF2, another of the path's saddles or minima gives a larger value, which is the one given.", "eV": {"r²SCAN+rVV10": -0.28, "rev-vdW-DF2": 0.14, "RPBE": 1.51}, "agreement": "The slab's 2 methods with dispersion disagree on the sign, and span 0.42 eV, or 150% of r²SCAN+rVV10's value. RPBE, without dispersion, has the opposite sign to r²SCAN+rVV10.", "zero_point_term_to_add_eV": {"r²SCAN+rVV10": -0.15}}, {"quantity": "reverse barrier", "definition": "The energy of saddle 2 less that of the path's end. It's the largest such rise on the way back from the path's end. In rev-vdW-DF2, another of the path's saddles or minima gives a larger value, which is the one given.", "eV": {"r²SCAN+rVV10": 0.66, "rev-vdW-DF2": 0.94, "RPBE": 0.99}, "agreement": "The slab's 2 methods with dispersion span 0.28 eV, or 42% of r²SCAN+rVV10's value.", "zero_point_term_to_add_eV": {"r²SCAN+rVV10": -0.07}}, {"quantity": "adsorption energy", "definition": "The energy of the adsorbed complex less that of the reactants apart. It's negative where the gas binds, before it reacts. Only places near the reacting sites were searched.", "eV": {"r²SCAN+rVV10": -1.14, "rev-vdW-DF2": -0.89, "RPBE": -0.28}, "agreement": "The slab's 2 methods with dispersion agree on the sign, and span 0.25 eV, or 22% of r²SCAN+rVV10's value. RPBE, without dispersion, has the same sign as r²SCAN+rVV10.", "zero_point_term_to_add_eV": {"r²SCAN+rVV10": -0.01}}, {"quantity": "reaction energy", "definition": "The energy of the products apart less that of the reactants apart. It's negative where the step releases energy. The surface after was relaxed from this path's end, and may not be in its lowest form.", "eV": {"r²SCAN+rVV10": -0.52, "rev-vdW-DF2": -0.41, "RPBE": 0.56}, "agreement": "The slab's 2 methods with dispersion agree on the sign, and span 0.11 eV, or 21% of r²SCAN+rVV10's value. RPBE, without dispersion, has the opposite sign to r²SCAN+rVV10.", "zero_point_term_to_add_eV": {"r²SCAN+rVV10": -0.12}}, {"quantity": "reaction energy to the lowest product found", "definition": "The same equation's energy, to the lowest product of a separate search over sites and conformers, which a learned potential proposed and DFT relaxed. No path to that product was calculated. This case's series take this value. Its route or site, before it relaxed: at an NH bonded to three Ti, with that group's own hydrogen, from a start that also touches an NH bonded to three Ti. In it N95 is bonded to H96, Ti81, Ti82, Ti78 and Ti121; N101 is bonded to Ti121, Ti80, Ti81 and Ti84; Ti121 is bonded to N101, N95, N103, Cl125, Cl124 and Cl123.", "eV": {"r²SCAN+rVV10": -0.82, "rev-vdW-DF2": -0.69, "RPBE": 0.37}, "agreement": "The slab's 2 methods with dispersion agree on the sign, and span 0.13 eV, or 16% of r²SCAN+rVV10's value. RPBE, without dispersion, has the opposite sign to r²SCAN+rVV10."}, {"quantity": "reaction energy before anything leaves", "definition": "The energy of the path's end less that of the reactants apart.", "eV": {"r²SCAN+rVV10": -0.95, "rev-vdW-DF2": -0.8, "RPBE": 0.52}, "agreement": "The slab's 2 methods with dispersion agree on the sign, and span 0.15 eV, or 16% of r²SCAN+rVV10's value. RPBE, without dispersion, has the opposite sign to r²SCAN+rVV10.", "zero_point_term_to_add_eV": {"r²SCAN+rVV10": -0.07}}, {"quantity": "desorption energy of what leaves", "definition": "The energy of the products apart less that of the path's end. It includes the surface's relaxation afterwards, and no barrier to it was searched for.", "eV": {"r²SCAN+rVV10": 0.43, "rev-vdW-DF2": 0.39, "RPBE": 0.04}, "agreement": "The slab's 2 methods with dispersion agree on the sign, and span 0.04 eV, or 9% of r²SCAN+rVV10's value. RPBE, without dispersion, has the same sign as r²SCAN+rVV10.", "zero_point_term_to_add_eV": {"r²SCAN+rVV10": -0.04}}], "rate_constants": {"about": "log₁₀ of rates in s⁻¹ over one saddle at one site, by harmonic transition-state theory. Each takes its method's energies, and r²SCAN+rVV10's quantum vibrations of the atoms that the zero-point terms cover, with those under 50 cm⁻¹ raised to that. The spread is that of the methods with dispersion. It isn't the whole error, since tunnelling, other paths, anharmonic motion and the other atoms' entropy are left out. None is given where a barrier is too low for the theory, or from a molecule that the method binds by under 3kT. They haven't been checked against measurements, and aren't rates of growth or etching.", "tables": [{"of": "From the gas over saddle 2. It's for a free site and an ideal gas at 1 Torr, and holds while adsorbed molecules mostly desorb again. None is given where they would mostly fill the site. In rev-vdW-DF2 another saddle or minimum gives a larger rise, so there the step is probably slower.", "rates": [{"celsius": 200, "log10_per_second": {"r²SCAN+rVV10": null, "rev-vdW-DF2": 3.1, "RPBE": -14.6}}, {"celsius": 300, "log10_per_second": {"r²SCAN+rVV10": 3.9, "rev-vdW-DF2": 2.7, "RPBE": -11.9}, "spread_in_decades": 1.2}, {"celsius": 400, "log10_per_second": {"r²SCAN+rVV10": 3.5, "rev-vdW-DF2": 2.5, "RPBE": -9.9}, "spread_in_decades": 1.0}]}, {"of": "From the adsorbed complex over saddle 2. The molecule can desorb instead, so this doesn't rank gases by how readily they react. In rev-vdW-DF2 another saddle or minimum gives a larger rise, so there the step is probably slower.", "rates": [{"celsius": 100, "log10_per_second": {"r²SCAN+rVV10": 1.2, "rev-vdW-DF2": 2.8, "RPBE": -11.2}, "spread_in_decades": 1.6}, {"celsius": 200, "log10_per_second": {"r²SCAN+rVV10": 3.3, "rev-vdW-DF2": 4.5, "RPBE": -6.5}, "spread_in_decades": 1.2}, {"celsius": 300, "log10_per_second": {"r²SCAN+rVV10": 4.6, "rev-vdW-DF2": 5.7, "RPBE": -3.5}, "spread_in_decades": 1.1}, {"celsius": 400, "log10_per_second": {"r²SCAN+rVV10": 5.6, "rev-vdW-DF2": 6.5, "RPBE": -1.3}, "spread_in_decades": 0.9}]}, {"of": "Backwards from the path's end over saddle 2. The molecule can desorb instead, so this doesn't rank gases by how readily they react. In rev-vdW-DF2 another saddle or minimum gives a larger rise, so there the step is probably slower.", "rates": [{"celsius": 100, "log10_per_second": {"r²SCAN+rVV10": 3.8, "rev-vdW-DF2": 3.9, "RPBE": null}, "spread_in_decades": 0.1}, {"celsius": 200, "log10_per_second": {"r²SCAN+rVV10": 5.5, "rev-vdW-DF2": 5.6, "RPBE": null}, "spread_in_decades": 0.1}, {"celsius": 300, "log10_per_second": {"r²SCAN+rVV10": 6.6, "rev-vdW-DF2": 6.6, "RPBE": null}, "spread_in_decades": 0.0}, {"celsius": 400, "log10_per_second": {"r²SCAN+rVV10": 7.3, "rev-vdW-DF2": 7.4, "RPBE": null}, "spread_in_decades": 0.1}]}]}, "notes": ["Where two minima follow each other on the path, the saddle between them wasn't located. They can differ in conformation or in bonding."], "states": {"about": "All of these are r²SCAN+rVV10's, unless a key names another method. An atom's number is its place in the cell, and a bonded neighbour is any atom within about 1.3 times the sum of the covalent radii, which at a saddle can be a mere contact. Energies count from the surface before the step, with any arriving gas far away. An imaginary wavenumber is from DFT's curvature along a direction that the optimiser's model gave, so its size is a lower limit. Stiff vibrations are the harmonic ones above 1300 cm⁻¹, of the atoms around the reacting bonds alone. Atoms' moments are Hirshfeld's. Where a molecule has no bound empty level, its LUMO is a state of its box. The dipole is the whole cell's, and is positive where its positive end is on top.", "in_order": [{"state": "the surface before the step", "is": "a minimum", "lengths_Å": {"N97–H98": 1.01}, "stiff_vibrations_per_cm": [3510], "bonded_neighbours_Å": {"N97": "H98 1.01, Ti82 2.03, Ti79 2.03, Ti83 2.03", "H98": "N97 1.01"}, "bader_charges_e": {"N97": -1.45, "H98": 0.35}, "work_function_eV": 2.49, "dipole_e_Å": 1.76}, {"state": "the arriving gas", "is": "a molecule of TiCl₄", "lengths_Å": {"Ti121–Cl123": 2.17}, "bonded_neighbours_Å": {"Ti121": "Cl125 2.17, Cl122 2.17, Cl123 2.17, Cl124 2.17", "Cl123": "Ti121 2.17"}, "bader_charges_e": {"Ti121": 2.03, "Cl123": -0.51}, "homo_lumo_gap_eV": {"r²SCAN+rVV10": 4.07}}, {"state": "the adsorbed complex", "is": "a minimum off the path, the lowest that was found with the gas whole, which may lie at another site", "energy_eV": -1.14, "lengths_Å": {"Ti121–Cl123": 2.25, "Cl124–H96": 2.57, "Cl122–H92": 2.6}, "stiff_vibrations_per_cm": [3497], "bonded_neighbours_Å": {"H92": "N91 1.02", "H96": "N95 1.02", "Ti121": "Cl125 2.20, Cl122 2.25, Cl123 2.25, Cl124 2.26", "Cl122": "Ti121 2.25", "Cl123": "Ti121 2.25", "Cl124": "Ti121 2.26"}, "bader_charges_e": {"H92": 0.4, "H96": 0.4, "Ti121": 1.9, "Cl122": -0.64, "Cl123": -0.64, "Cl124": -0.64, "sum over the atoms from the gas": -0.59}, "moments_muB": {"cell": -0.67, "H92": 0.0, "H96": 0.0, "Ti121": -0.62, "Cl122": -0.01, "Cl123": -0.01, "Cl124": -0.02}, "work_function_eV": 4.89, "dipole_e_Å": 0.52}, {"state": "the path's start", "is": "a minimum", "energy_eV": -0.47, "lengths_Å": {"H98–Cl123": 2.31, "Ti121–N97": 3.5, "N97–H98": 1.02, "Ti121–Cl123": 2.33}}, {"state": "saddle 1", "is": "a saddle", "energy_eV": -0.29, "lengths_Å": {"H98–Cl123": 2.15, "Ti121–N97": 2.77, "N97–H98": 1.03, "Ti121–Cl123": 2.39}, "angles_deg": {"N97–H98–Cl123": 166, "Ti121–Cl123–H98": 63, "H98–N97–Ti121": 57, "Cl123–Ti121–N97": 75}, "imaginary_wavenumber_per_cm": 149, "stiff_vibrations_per_cm": [3138], "bonded_neighbours_Å": {"N97": "H98 1.03, Ti82 1.98, Ti79 2.09, Ti83 2.09", "H98": "N97 1.03", "Ti121": "Cl122 2.31, Cl124 2.31, Cl125 2.33, Cl123 2.39", "Cl123": "Ti121 2.39"}, "bader_charges_e": {"N97": -1.55, "H98": 0.42, "Ti121": 1.86, "Cl123": -0.67}, "moments_muB": {"cell": -0.93, "N97": -0.01, "H98": 0.0, "Ti121": -0.89, "Cl123": -0.01}, "work_function_eV": 5.55, "dipole_e_Å": 0.19}, {"state": "intermediate 1", "is": "a minimum", "energy_eV": -0.77, "lengths_Å": {"H98–Cl123": 2.48, "Ti121–N97": 1.97, "N97–H98": 1.04, "Ti121–Cl123": 2.33}}, {"state": "intermediate 2", "is": "a minimum", "energy_eV": -0.52, "lengths_Å": {"H98–Cl123": 2.35, "Ti121–N97": 2.24, "N97–H98": 1.05, "Ti121–Cl123": 4.13}, "other_bonds_since_the_reactants": "N95–Ti121 and N103–Ti121 formed"}, {"state": "saddle 2", "is": "a saddle", "energy_eV": -0.28, "lengths_Å": {"H98–Cl123": 1.54, "Ti121–N97": 2.09, "N97–H98": 1.39, "Ti121–Cl123": 3.45}, "angles_deg": {"N97–H98–Cl123": 179, "Ti121–Cl123–H98": 37, "H98–N97–Ti121": 85, "Cl123–Ti121–N97": 58}, "imaginary_wavenumber_per_cm": 917, "bonded_neighbours_Å": {"N97": "Ti121 2.09, Ti79 2.10, Ti83 2.10, Ti82 2.12", "H98": "Cl123 1.54", "Ti121": "N97 2.09, N95 2.35, N103 2.35, Cl124 2.26, Cl122 2.26, Cl125 2.36", "Cl123": "H98 1.54"}, "bader_charges_e": {"N97": -1.58, "H98": 0.42, "Ti121": 2.04, "Cl123": -0.55}, "work_function_eV": 5.52, "dipole_e_Å": 0.2, "other_bonds_since_the_reactants": "N95–Ti121 and N103–Ti121 formed"}, {"state": "the path's end", "is": "a minimum", "energy_eV": -0.95, "lengths_Å": {"H98–Cl123": 1.31, "Ti121–N97": 1.9, "N97–H98": 3.61, "Ti121–Cl123": 4.46}, "stiff_vibrations_per_cm": [2608], "bonded_neighbours_Å": {"N97": "Ti121 1.90, Ti83 2.04, Ti79 2.05, Ti82 2.07", "H98": "Cl123 1.31", "Ti121": "N97 1.90, N103 2.28, Cl122 2.25, Cl124 2.33, Cl125 2.39", "Cl123": "H98 1.31"}, "bader_charges_e": {"N97": -1.53, "H98": 0.35, "Ti121": 2.05, "Cl123": -0.37}, "work_function_eV": 5.16, "dipole_e_Å": 0.39, "other_bonds_since_the_reactants": "N103–Ti121 formed"}, {"state": "the surface after the step", "is": "a minimum", "lengths_Å": {"Ti121–N97": 1.89}, "bonded_neighbours_Å": {"N97": "Ti121 1.89, Ti83 2.04, Ti79 2.04, Ti82 2.06", "Ti121": "N97 1.89, N103 2.51, N95 2.54, Cl122 2.26, Cl124 2.26, Cl125 2.39"}, "bader_charges_e": {"N97": -1.53, "Ti121": 2.04}, "work_function_eV": 4.98, "dipole_e_Å": 0.48, "other_bonds_since_the_reactants": "N95–Ti121 and N103–Ti121 formed"}, {"state": "the leaving gas", "is": "a molecule of HCl", "lengths_Å": {"H98–Cl123": 1.28}, "stiff_vibrations_per_cm": [2969], "bonded_neighbours_Å": {"H98": "Cl123 1.28", "Cl123": "H98 1.28"}, "bader_charges_e": {"H98": 0.29, "Cl123": -0.29}, "homo_lumo_gap_eV": {"r²SCAN+rVV10": 7.77}}]}, "structures": {"about": "Positions in Å of the reacting groups and the atoms that hold them, with the vacuum along +z. The slab is periodic in its plane, so two bonded atoms may be printed a cell apart. The minima and saddles are r²SCAN+rVV10's.", "the path's start": "Ti79 0.86 7.47 14.27; Ti82 3.45 5.98 14.32; Ti83 3.46 8.96 14.27; N95 2.59 4.48 15.34; N97 2.59 7.47 15.33; H98 2.48 7.66 16.33; N103 5.18 5.97 15.34; Ti121 3.22 6.47 18.62; Cl122 5.23 7.59 18.47; Cl123 2.08 8.49 18.44; Cl124 1.20 5.33 18.47; Cl125 4.34 4.46 18.38", "saddle 1": "Ti79 0.85 7.46 14.26; Ti82 3.44 6.00 14.37; Ti83 3.47 8.97 14.26; N95 2.58 4.47 15.34; N97 2.59 7.46 15.42; H98 2.28 8.00 16.24; N103 5.19 5.98 15.34; Ti121 3.05 6.65 18.02; Cl122 5.03 7.79 18.34; Cl123 1.85 8.71 18.22; Cl124 1.08 5.49 18.34; Cl125 4.22 4.64 18.25", "saddle 2": "Ti79 0.88 7.46 14.33; Ti82 3.45 5.98 14.26; Ti83 3.44 8.94 14.33; N95 2.60 4.52 15.42; N97 2.60 7.44 15.54; H98 2.17 8.19 16.63; N103 5.13 5.98 15.41; Ti121 3.36 6.12 16.96; Cl122 4.67 7.53 18.15; Cl123 1.70 9.01 17.85; Cl124 1.49 5.70 18.16; Cl125 4.42 4.28 18.00", "the path's end": "Ti79 0.89 7.48 14.33; Ti82 3.44 5.95 14.21; Ti83 3.44 8.95 14.32; N95 2.58 4.52 15.38; N97 2.63 7.42 15.40; H98 1.24 8.62 18.52; N103 5.09 6.04 15.47; Ti121 3.40 6.56 16.91; Cl122 4.39 8.13 18.19; Cl123 0.92 9.89 18.55; Cl124 1.45 6.42 18.17; Cl125 4.26 4.65 18.07"}, "notes_on_the_results": {"doubts": ["The path's start lies 0.67 eV above the adsorbed complex. No path up to it was converged, so a higher saddle may lie there. Or a much easier way may start from that complex."]}, "run_times": ["search for the step's paths with the learned potential PET-MAD and D3(BJ) (125 atoms): 5,044 s on 16 vCPUs (Intel Xeon).", "first guesses at the step's saddles with the learned potential PET-MAD and D3(BJ) (125 atoms): 300 s on 16 vCPUs (AMD EPYC).", "searches for saddles and their ends with a learned potential, and not DFT, 3 runs (125 atoms): 10 to 399 s each on one shared H100.", "turning groups about their bonds, with no energies: 3 s on 4 vCPUs (AMD EPYC).", "relaxations with a learned potential, and not DFT, 2 runs (123 to 125 atoms): 12 to 34 s each on one shared H100.", "checks of the proposed structures with the learned potential PET-MAD and D3(BJ), 2 runs (125 atoms): 24 to 297 s each on 8 vCPUs (AMD EPYC).", "r²SCAN+rVV10 relaxation in our DFT code, with the learned potential PET-MAD choosing the steps, 10 runs (120 to 125 atoms): 115 to 234 s each on 16 vCPUs (AMD EPYC).", "r²SCAN+rVV10 single point in our DFT code, with a search for lower electronic states, 16 runs (120 to 125 atoms): 495 to 1,506 s each on 16 vCPUs (AMD EPYC).", "r²SCAN+rVV10 relaxation of a molecule in our DFT code, with the learned potential PET-MAD choosing the steps, 2 runs (2 to 5 atoms): 19 to 30 s each on 8 vCPUs (AMD EPYC).", "r²SCAN+rVV10 single point of a molecule in our DFT code, with a search for lower electronic states, 2 runs (2 to 5 atoms): 25 to 27 s each on 8 vCPUs (AMD EPYC).", "r²SCAN+rVV10 search for saddles and their ends in our DFT code, with the learned potential PET-MAD choosing the steps (125 atoms): 9,071 s on 16 vCPUs (AMD EPYC).", "r²SCAN+rVV10 search for saddles and their ends in our DFT code, with the learned potential PET-MAD choosing the steps (125 atoms): 11,746 s on 32 vCPUs (AMD EPYC).", "r²SCAN+rVV10 single point in our DFT code, with a search for lower electronic states, 9 runs (125 atoms): 262 to 460 s each on 32 vCPUs (AMD EPYC, Intel Xeon).", "r²SCAN+rVV10 relaxation in our DFT code, with the learned potential PET-MAD choosing the steps, 3 runs (125 atoms): 447 to 669 s each on 32 vCPUs (AMD EPYC, Intel Xeon).", "search for the lowest product with the learned potential PET-MAD and D3(BJ) (125 atoms): 377 s on 16 vCPUs (AMD EPYC).", "rev-vdW-DF2 single point in our DFT code, with a search for lower electronic states, 2 runs (120 to 123 atoms): 443 to 486 s each on 16 vCPUs (AMD EPYC).", "RPBE single point in our DFT code, with a search for lower electronic states, 2 runs (120 to 123 atoms): 341 to 439 s each on 16 vCPUs (AMD EPYC).", "rev-vdW-DF2 single point of a molecule in our DFT code, with a search for lower electronic states, 2 runs (2 to 5 atoms): 17 to 20 s each on 8 vCPUs (AMD EPYC).", "RPBE single point of a molecule in our DFT code, with a search for lower electronic states, 2 runs (2 to 5 atoms): 7 to 10 s each on 8 vCPUs (AMD EPYC).", "rev-vdW-DF2 single points on 5 structures in our DFT code, with a search for lower electronic states (125 atoms): 1,534 s on 32 vCPUs (AMD EPYC).", "RPBE single points on 5 structures in our DFT code, with a search for lower electronic states (125 atoms): 1,527 s on 32 vCPUs (AMD EPYC).", "r²SCAN+rVV10 force constants by finite differences in our DFT code, 4 runs (120 to 125 atoms): 1,318 to 2,703 s each on 16 vCPUs (AMD EPYC).", "r²SCAN+rVV10 force constants by finite differences in our DFT code, 2 runs (125 atoms): 2,604 to 3,334 s each on 32 vCPUs (AMD EPYC).", "r²SCAN+rVV10 force constants by finite differences in our DFT code, 2 runs (2 to 5 atoms): 40 to 121 s each on 8 vCPUs (AMD EPYC)."]}